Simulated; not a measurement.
{"formula": "Cs2SnI6", "space_group": "Fm-3m", "property": "the optical frequencies, with the atoms that move in each", "method": {"name": "lattice dynamics at Γ, starting from the crystal as relaxed in MS2", "program": "VASP 6.6.1", "run_in": "MS2", "as_run": ["VASP calculated the vibrations at Γ from displacements in MS2, for the relaxed crystal."], "in_general": "The harmonic frequencies at the zone centre of the primitive cell are calculated in the ground state's own method and magnetic order, for a metal or an insulator. They leave out the longitudinal shift, anharmonicity and the rest of the zone, so they can't show that a crystal is stable. Against 15 or more crystals' measurements, r²SCAN's and HSE06's highest frequency was typically 2 or 3% off, more if soft. Our DFT code gives the force constants, or VASP the forces on displaced atoms, from which our own scripts take them. The scripts impose the crystal's symmetry and the acoustic sum rule, and find the modes."}, "notes": ["VASP calculated the vibrations at Γ from displacements in MS2, for the relaxed crystal."], "caution": "Some of these results are doubtful; see the notes after them.", "structure": {"cell": {"a": 11.862}, "sites": [["Cs", "8c", 0.25, 0.25, 0.25], ["Sn", "4a", 0, 0, 0], ["I", "24e", 0.2433, 0, 0]], "relaxed_in": "MS2", "starting_structure": "a measured one from the Crystallography Open Database"}, "values": {"lowest_optical_vibration_at_Γ_in_cm⁻¹": 11, "highest_vibration_at_Γ_without_the_longitudinal_shift_in_cm⁻¹": 162}, "notes_on_the_results": {"notes": ["Optical vibrations at Γ in cm⁻¹, each with the element that has the largest share of its kinetic energy: 11 (×3, 100% I), 33 (×3, 98% Cs), 35 (×3, 76% Cs), 47 (×3, 100% I), 68 (×3, 98% I), 77 (×3, 86% I), 92 (×2, 100% I), 121 (100% I), 162 (×3, 71% Sn). In a polar crystal these are the transverse frequencies.", "The lowest frequency is too near zero to tell whether the crystal would distort, since for such a vibration a real one under 20 cm⁻¹ can't be told from an imaginary one.", "Each element's frequency in cm⁻¹, if one of its atoms moved in every primitive cell, all in step, with the other atoms held, as a root mean square over sites and directions: Cs 33, Sn 140 and I 71. The root mean square of all the frequencies at Γ, with the three acoustic ones as zero, is 76 cm⁻¹."], "on_the_method": {"caveats": ["The lowest frequency is too near zero to tell whether the crystal would distort, since for such a vibration a real one under 20 cm⁻¹ can't be told from an imaginary one."]}}, "run_times": {"this_calculation": ["VASP, MS2 forces in one displaced cell for Γ phonons, 16 runs (9 atoms): from 2.6 min (5×5×5 k-mesh) to 9.7 min (7×7×7 k-mesh) on 16 vCPUs (AMD EPYC), summing to 82 min."]}}